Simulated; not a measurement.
{"formula": "Ag2GaAlTe4", "space_group": "I-4", "property": "point defect", "of": {"defect": "Al on Ga's site"}, "method": {"name": "r²SCAN+rVV10 supercell at one k-point, searched from several starting structures in PBEsol, corrected for its size, and set against HSE06's band edges", "program": "VASP 6.6.1, with our DFT code for the band edges and the permittivity, and pydefect 0.10.1 for the correction", "known_error": "This sort of defect wasn't checked systematically, but donors' levels deeper than 0.1 eV were 0.4 eV from measured ones on average, and anion vacancies' 0.6 eV; formation energies were 0.5 eV off for Schottky and Frenkel pairs, nearly all in halides, and a like calculation of neutral oxygen vacancies was 0.8 eV off."}, "notes": ["Charges from +2 to −2 were calculated, in a supercell of 48 atoms whose images lie 11.7 Å apart. There, at one mean-value k-point, away from Γ, VASP relaxed twelve defect structures with PBEsol, and then, with r²SCAN+rVV10, the best at each charge that the defect held. A relaxation stops, often at its first step in the second functional, once it is predicted to gain under 4 meV more in the first or 8 meV in the second, and that gain is counted. One that runs out of steps may have up to 50 meV left. The size correction (after Kumagai and Oba) uses a static permittivity of 10.6 to 10.8 by axis.", "An electron that might trap itself beside it wasn't sought. Only the nearest neighbours are listed, so longer bonds may be left out.", "The remaining notes are on the crystal's structure and ground state.", "r²SCAN+rVV10 puts Cu's and Ag's filled d levels too high, so such a compound's gap is typically 0.6 to 1.1 eV too narrow, and can close.", "With spin–orbit coupling a gap in r²SCAN+rVV10 is usually too narrow, so it needn't be nearer the real one than the gap without."], "values": {"host_band_gap_eV": 1.64, "stable_charges": [0], "transition_levels": [], "formation_energy_with_fermi_level_at_valence_band_top_eV": {"0": 0.0}, "formation_energy_with_fermi_level_in_mid_gap_eV": 0.0, "growth_for_these_energies": {"favours_the_defect": "most", "chemical_potentials_from_elements_at_0_K_eV": {"Al": -0.85, "Ga": -0.46}, "in_equilibrium_with": ["solid AgAlTe₂ from the Materials Project"]}}, "structure": {"cell": {"a": 6.339, "c": 12.021}, "sites": [["Ag", "2a", 0, 0, 0], ["Ag", "2c", 0, 0.5, 0.25], ["Ga", "2b", 0, 0, 0.5], ["Al", "2d", 0, 0.5, 0.75], ["Te", "8g", 0.2305, 0.25, 0.6254]], "relaxed_in": "r²SCAN+rVV10", "starting_structure": "a calculated one from the Open Quantum Materials Database"}, "ground_state": {"method": "r²SCAN+rVV10", "program": "our DFT code", "energy_above_hull_meV_per_atom": 1, "magnetic_order": "none"}, "notes_on_the_results": {"notes": ["Aligned by the mean electrostatic potential, HSE06's valence-band top lies 0.29 eV below r²SCAN+rVV10's, and its conduction-band bottom 0.18 eV above r²SCAN+rVV10's, whose gap is 1.18 eV with the supercell's settings. These values leave out spin–orbit coupling, which narrows the ground state's gap by 0.17 eV. Unless it is said below, a deep level stays put while those edges move, so its depth changes by that edge's shift.", "The defect is neutral at every Fermi level, with no level in the gap.", "At a charge of 0, it has 4 Te at 2.62 Å, where Ga had 4 Te at 2.63 Å."]}, "run_times": {"this_property": ["Our DFT code, r²SCAN single point, 2 runs (8 atoms): 11 s (36 k-points) and 14 s (144 k-points) on 4 vCPUs.", "Our DFT code, r²SCAN single point with band energies, 3 runs (8 atoms): from 9 s (75 k-points, bands at 4 k-points) to 19 s (36 k-points, bands at 62 k-points) on 4 vCPUs (AMD EPYC), summing to 39 s.", "Our DFT code, HSE06 single point with band energies (8 atoms, 75 k-points, bands at 4 k-points): 2.1 min on 16 vCPUs (AMD EPYC).", "Our DFT code, r²SCAN DFPT Γ-point phonons, permittivity and Born charges with their ground state (8 atoms, 5×5×5 k-mesh, 7×7×7 k-mesh for the density and further k-points of its own for the field's response): 86 s on 16 vCPUs (AMD EPYC).", "pydefect, finite-size charge corrections, 11 runs: 2 s each on 4 vCPUs (Intel Xeon), summing to 22 s.", "Its runs, timed or not, include those on the perfect crystal, and any on an element, but not those behind its hull of competing phases."]}}